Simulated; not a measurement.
{"formula": "Nd3Au6Sn5", "space_group": "Pmmn", "property": "Mössbauer parameters", "of": {"nucleus": "197Au"}, "method": {"name": "r²SCAN", "program": "our DFT code", "known_error": "Those of linear gold(I) were 11 to 38% too small, and those of square-planar gold(III) up to 1.9 mm/s off, most of all where the measured one is near zero."}, "notes": ["Spin–orbit coupling is left out, which can move the gradients at and beside Au and Sn. In our tests it moved some heavy elements' by next to nothing, and Bi's in Bi₂Se₃ by over half.", "The line was fitted to shifts from −1.47 to +2.45 mm/s, so one outside that range may be further off.", "The remaining notes are on the crystal's structure and ground state.", "Nd is calculated as trivalent, with its 4f electrons held in the core, so their moment and levels are left out. Its PAW file is pslibrary's, regenerated with an added f projector that was set by agreement with VASP.", "The ground state's values with spin–orbit coupling are our DFT code's without it, plus the changes that VASP finds in r²SCAN, since our DFT code can't add it with our PAW files that hold 4f electrons in the core."], "caution": "Some of these results are doubtful; see the notes after them.", "values": {"sites": {"Au1": {"isomer_shift_mm_per_s": null, "quadrupole_splitting_mm_per_s": -0.52, "Vzz_1e21_V_per_m2": -4.49, "asymmetry": 0.72, "Vzz_axis": "along b"}, "Au2": {"isomer_shift_mm_per_s": null, "quadrupole_splitting_mm_per_s": -0.68, "Vzz_1e21_V_per_m2": -6.17, "asymmetry": 0.49, "Vzz_axis": "along b"}, "Au3": {"isomer_shift_mm_per_s": null, "quadrupole_splitting_mm_per_s": -1.57, "Vzz_1e21_V_per_m2": -13.5, "asymmetry": 0.78, "Vzz_axis": "at 61° to its shortest bond (to Sn)"}, "Au4": {"isomer_shift_mm_per_s": null, "quadrupole_splitting_mm_per_s": -0.08}}}, "structure": {"origin_choice": 2, "cell": {"a": 4.556, "b": 13.524, "c": 10.473}, "sites": [["Nd", "2a", 0.25, 0.25, 0.2442], ["Nd", "4e", 0.25, 0.5684, 0.2448], ["Au", "2b", 0.25, 0.75, 0.0392], ["Au", "2b", 0.25, 0.75, 0.448], ["Au", "4e", 0.25, 0.1031, 0.9773], ["Au", "4e", 0.25, 0.584, 0.6223], ["Sn", "2a", 0.25, 0.25, 0.7795], ["Sn", "4e", 0.25, 0.1117, 0.5227], ["Sn", "4e", 0.25, 0.588, 0.8766]], "relaxed_in": "r²SCAN", "starting_structure": "a calculated one from the Materials Project"}, "ground_state": {"method": "r²SCAN", "program": "our DFT code", "energy_above_hull_meV_per_atom": 6, "magnetic_order_without_4f_moments": "none"}, "notes_on_the_results": {"notes": ["The parameters are for atoms at rest. Velocities are for the γ ray of 77.3 keV. The splitting has the sign of eQVzz, for the ground level's tabulated quadrupole moment Q of +547 mb (Stone, IAEA, INDC(NDS)-0833, 2021). A site's number counts its element's sites in the structure's order.", "At Au1 the isomer shift comes out as +1.61 mm/s.", "At Au2 the isomer shift comes out as +1.78 mm/s.", "At Au3 the isomer shift comes out as +2.68 mm/s.", "At Au4 the isomer shift comes out as +3.02 mm/s.", "At Au4, a coarser mesh of k-points changes the quadrupole splitting by 0.06 mm/s.", "So its gradient, in 10²¹ V/m², isn't given as a value: Vzz = −0.70 at 21° to its shortest bond (to Sn) and η = 0.89.", "By Löwdin's projections in our DFT code, Au1's d orbitals hold 9.67 electrons, and dxy + dx²−y² − (dxz + dyz)/2 − dz² is +0.02, with z along the axis of Vzz; Au2's d orbitals hold 9.66 electrons, and dxy + dx²−y² − (dxz + dyz)/2 − dz² is +0.03, with z along the axis of Vzz; Au3's d orbitals hold 9.65 electrons, and dxy + dx²−y² − (dxz + dyz)/2 − dz² is +0.02, with z along the axis of Vzz. These counts move charge from anions to cations, so they compare only between sites with like neighbours, and to about 0.03 electron. A positive imbalance makes Vzz more positive, but uneven p orbitals, which aren't counted, often outweigh it.", "The isomer shift is against a source in Pt, from the density at the nucleus by a straight line that is fitted to the measured shifts of 12 sites. It misses those by nearly a fifth of their range, so the shift isn't given as a value. Any hyperfine field from the 4f moments of Nd is left out."]}, "run_times": {"this_property": ["Our DFT code, r²SCAN single point with electric field gradients (28 atoms, 162 k-points): 4.7 min on 4 vCPUs (Intel Xeon).", "Our DFT code, r²SCAN single point with electric field gradients on a coarser k-mesh as a check (28 atoms, 84 k-points): 2.2 min on 4 vCPUs (Intel Xeon).", "Our DFT code, r²SCAN single point (28 atoms, 144 k-points): 2.0 min on 16 vCPUs (Intel Xeon).", "Together these used 59 vCPU-minutes."]}}